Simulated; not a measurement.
{"formula": "HgAlSeBr", "space_group": "P3m1", "property": "effective masses", "method": {"name": "r²SCAN+rVV10 without spin–orbit coupling or phonons, as the bare bands' conductivity masses, averaged over each edge's carriers at 300 K", "program": "The DFT code and BoltzTraP2 26.3.1", "known_error": "In our tests against HSE06 with spin–orbit coupling, r²SCAN's mean masses were 8% off for the electrons of 12 semiconductors and 13% off for the holes of nine, which were mostly too light."}, "notes": ["A carrier's mass is the harmonic mean over directions.", "The distance to the next band is the least at one k-point, among the states within 0.1 eV of the edge.", "Spin–orbit coupling on its heavy atoms can change the masses markedly.", "Coordinates of k are in the reciprocal axes of the conventional cell.", "The remaining notes are on the crystal's structure and ground state.", "The gap in r²SCAN+rVV10 is typically 20 to 30% too narrow, by our tests."], "caution": "The crystal's structure or ground state is in some doubt; see the notes after the results.", "structure": {"cell": {"a": 3.77, "c": 9.434}, "sites": [["Hg", "1a", 0, 0, 0], ["Al", "1b", "1/3", "2/3", 0.4476], ["Se", "1c", "2/3", "1/3", 0.3322], ["Br", "1b", "1/3", "2/3", 0.6849]], "relaxed_in": "r²SCAN+rVV10", "starting_structure": "a calculated one from the Alexandria database"}, "values": {"electron_mass_mₑ": 0.34, "electron_masses_by_direction_mₑ": {"in the ab plane": 0.28, "along c": 0.62}, "electron_density_of_states_mass_mₑ": 0.8, "effective_density_of_conduction_states_at_300_K_per_cm3": 1.8e+19, "conduction_bottom_at": "L", "distance_to_the_next_conduction_band_eV": 0.41, "hole_mass_mₑ": 0.77, "hole_masses_by_direction_mₑ": {"in the ab plane": 0.63, "along c": 1.5}, "hole_density_of_states_mass_mₑ": 1.2, "effective_density_of_valence_states_at_300_K_per_cm3": 3.4e+19, "valence_top_at": "near k = (0.33, 0.34, 0.5)", "distance_to_the_next_valence_band_eV": 1.88}, "ground_state": {"method": "r²SCAN+rVV10", "program": "dft", "energy_above_hull_meV_per_atom": 73, "magnetic_order": "none"}, "notes_on_the_results": {"notes": ["The remaining notes are on the crystal's structure and ground state.", "The crystal's relaxation moved far from the starting structure.", "The crystal's relaxation began in space group Cm with 4 atoms in the primitive cell, and ended within 0.03 Å of the higher symmetry of space group P3m1."]}, "run_times": {"this_property": ["r²SCAN+rVV10 single point with band energies, 6 runs (4 atoms, 72 k-points): from 10 s (bands at 1 k-point) to 27 s (bands at 320 k-points) on 4 vCPUs (Intel Xeon), summing to 2.2 min.", "BoltzTraP2, band interpolation and Boltzmann transport (4 atoms, 2 bands, 630 irreducible k-points): 9 s on 4 vCPUs (AMD EPYC).", "Together these used 9.4 vCPU-minutes."]}}